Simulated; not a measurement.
{"formula": "NaLa(SeO3)2", "space_group": "P2_1/c", "property": "Bader charges", "method": {"name": "r²SCAN, with Bader's analysis of the density", "program": "our DFT code", "known_error": "In our tests on over 100 crystals, our DFT code's and VASP's mean charges of an element differed by 0.01 e in the median, and by about 0.3 e at most, in perchlorates, where our DFT code's match a calculation with all the electrons."}, "notes": ["A Bader charge is not an oxidation state: in a salt it's usually smaller, and in an alloy it also counts how the atoms share the space.", "Our own script averages the atoms' charges, and gives any maximum of the density on a bond between two like atoms of a non-metal or metalloid to those atoms.", "The remaining notes are on the crystal's structure and ground state.", "The gap in r²SCAN is typically 20 to 30% too narrow, by our tests."], "structure": {"cell": {"a": 6.683, "b": 6.773, "c": 13.619, "beta": 107.32}, "sites": [["Na", "4e", 0.0791, 0.1715, 0.3831], ["La", "4e", 0.4934, 0.6182, 0.836], ["Se", "4e", 0.0336, 0.1657, 0.1389], ["Se", "4e", 0.3765, 0.6476, 0.5688], ["O", "4e", 0.1241, 0.6612, 0.8332], ["O", "4e", 0.135, 0.2092, 0.5568], ["O", "4e", 0.2486, 0.1751, 0.2449], ["O", "4e", 0.3034, 0.7188, 0.1605], ["O", "4e", 0.4553, 0.515, 0.3544], ["O", "4e", 0.4678, 0.1829, 0.464]], "relaxed_in": "r²SCAN", "starting_structure": "a measured one from the Crystallography Open Database"}, "values": {"mean_charges_e": {"Na": 0.9, "La": 2.3, "Se": 2.01, "O": -1.2}, "mean_basin_volumes_Å3": {"Na": 9.0, "La": 17.7, "Se": 15.3, "O": 15.0}}, "ground_state": {"method": "r²SCAN", "program": "our DFT code", "energy_above_hull_meV_per_atom": 0, "magnetic_order": "none"}, "run_times": {"this_property": ["Our DFT code, r²SCAN single point with Bader charges (40 atoms, 72 k-points): 29 s on 16 vCPUs (AMD EPYC)."]}}